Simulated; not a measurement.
{"formula": "Cs2GdYS4", "space_group": "P-3m1", "property": "electric field gradients and quadrupole couplings", "method": {"name": "r²SCAN+rVV10", "program": "dft", "known_error": "In our tests on 74 crystals, none a known magnet or with a U, 83 quadrupole couplings lay typically 10% from the measured ones, but small ones can be far off, and in four salts with nearly degenerate d orbitals Fe's Mössbauer splittings were mostly 1.6 to 3 times too large."}, "notes": ["The gradients are for atoms at rest. Vzz is the tensor's principal value of largest size. A coupling is the size of eQVzz/h, for the isotope's tabulated quadrupole moment Q (Stone, IAEA, INDC(NDS)-0833, 2021). A site's number counts its element's sites in the structure's order.", "Spin–orbit coupling is left out, which can move the gradients at and beside Gd. In our tests it moved some heavy elements' by next to nothing, and Bi's in Bi₂Se₃ by over half.", "The gradient at Gd is less sure than the known error says: in our tests on three metals, Gd's was 0.4 to 1.6 times the measured one.", "The gradients are those of the magnetic state, whose order, uneven filling of the orbitals or slight distortion can give a site a gradient or an asymmetry that the structure's symmetry forbids. Where it makes a site's atoms differ, the largest is given. An NQR line leaves out the hyperfine field of that order, which would split it.", "The remaining notes are on the crystal's structure and ground state.", "The gap in r²SCAN+rVV10 is typically 20 to 30% too narrow, by our tests.", "r²SCAN+rVV10 can choose the wrong magnetic order, or give one to a crystal that really has none."], "values": {"sites": {"Cs": {"Vzz_1e21_V_per_m2": -17.8, "asymmetry": 0.0, "isotope": "133Cs", "quadrupole_coupling_size_MHz": 1.48, "highest_NQR_line_MHz": 0.317}, "Gd": {"Vzz_1e21_V_per_m2": 4.91, "asymmetry": 0.01, "isotope": "155Gd", "quadrupole_coupling_size_MHz": 151, "highest_NQR_line_MHz": 75.4}, "Y": {"Vzz_1e21_V_per_m2": 2.61, "asymmetry": 0.0}, "S1": {"Vzz_1e21_V_per_m2": -0.35, "asymmetry": 0.0, "Vzz_axis": "along c", "isotope": "33S", "quadrupole_coupling_size_MHz": 0.585, "highest_NQR_line_MHz": 0.293}, "S2": {"Vzz_1e21_V_per_m2": 0.044, "asymmetry": 0.24, "Vzz_axis": "along c", "isotope": "33S", "quadrupole_coupling_size_MHz": 0.073, "highest_NQR_line_MHz": 0.037}}}, "structure": {"cell": {"a": 4.082, "c": 16.02}, "sites": [["Cs", "2d", "1/3", "2/3", 0.2508], ["Gd", "1a", 0, 0, 0], ["Y", "1b", 0, 0, 0.5], ["S", "2d", "1/3", "2/3", 0.5912], ["S", "2d", "1/3", "2/3", 0.907]], "relaxed_in": "r²SCAN+rVV10", "starting_structure": "a calculated one from the Open Quantum Materials Database"}, "ground_state": {"method": "r²SCAN+rVV10", "program": "dft", "energy_above_hull_meV_per_atom": 0, "magnetic_order": "antiferromagnetic"}, "notes_on_the_results": {"notes": ["By Löwdin's projections, S1's p orbital along the axis of Vzz holds 1.60 electrons, and the two across it 1.61 each on average; S2's p orbital along the axis of Vzz holds 1.58 electrons, and the two across it 1.60 each on average. These counts move charge from anions to cations, so they compare only between sites with like neighbours, and to about 0.03 electron. In our tests an imbalance of under 0.2 electron followed the gradient poorly."]}, "run_times": {"this_property": ["r²SCAN+rVV10 single point with electric field gradients (16 atoms, 150 k-points, spin-polarised): 31 s on 16 vCPUs (Intel Xeon).", "r²SCAN+rVV10 single point (16 atoms, 150 k-points, spin-polarised): 58 s on 16 vCPUs (Intel Xeon).", "Together these used 24 vCPU-minutes."]}}